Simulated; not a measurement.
{"formula": "GaZr4N3", "space_group": "P6_3/mmc", "property": "electric field gradients and quadrupole couplings", "method": {"name": "r²SCAN", "program": "dft", "known_error": "In our tests on 74 crystals, 83 quadrupole couplings of various elements lay typically 10% from the measured ones, and within 25% four times in five, though small ones can be far off."}, "notes": ["The gradients are for atoms at rest. Vzz is the tensor's principal value of largest size. A coupling is the size of eQVzz/h, for the isotope's tabulated quadrupole moment Q (Stone, IAEA, INDC(NDS)-0833, 2021). A site's number counts its element's sites in the structure's order."], "caution": "Some of these results are doubtful; see the notes after them.", "values": {"sites": {"Ga": {"Vzz_1e21_V_per_m2": -16.0, "asymmetry": 0.0, "Vzz_axis": "along c", "isotope": "69Ga", "quadrupole_coupling_size_MHz": 66.3, "highest_NQR_line_MHz": 33.2}, "Zr1": {"Vzz_1e21_V_per_m2": 2.17, "asymmetry": 0.0, "isotope": "91Zr", "quadrupole_coupling_size_MHz": 9.21, "highest_NQR_line_MHz": 2.76}, "Zr2": {"Vzz_1e21_V_per_m2": -0.13, "asymmetry": 0.0, "isotope": "91Zr", "quadrupole_coupling_size_MHz": 0.539, "highest_NQR_line_MHz": 0.162}, "N1": {"Vzz_1e21_V_per_m2": -0.43, "asymmetry": 0.0, "isotope": "14N", "quadrupole_coupling_size_MHz": 0.214, "highest_NQR_line_MHz": 0.161}, "N2": {"Vzz_1e21_V_per_m2": 0.02}}}, "structure": {"cell": {"a": 3.249, "c": 24.63}, "sites": [["Ga", "2c", "1/3", "2/3", 0.25], ["Zr", "4e", 0, 0, 0.159], ["Zr", "4f", "1/3", "2/3", 0.0553], ["N", "2a", 0, 0, 0], ["N", "4f", "1/3", "2/3", 0.6069]], "relaxed_in": "r²SCAN", "starting_structure": "a calculated one from the Open Quantum Materials Database"}, "ground_state": {"method": "r²SCAN", "program": "dft", "energy_above_hull_meV_per_atom": 33, "magnetic_order": "none"}, "notes_on_the_results": {"notes": ["By Löwdin's projections, Ga's p orbital along the axis of Vzz holds 1.05 electrons, and the two across it 0.63 each on average. These counts move charge from anions to cations, so they compare only between sites with like neighbours, and to about 0.03 electron. In our tests such counts followed large changes of a gradient, but not always those of about 10%.", "At Zr1, Zr2, N1 and N2, a coarser mesh of k-points may change the gradient by up to a quarter, or by 0.04 × 10²¹ V/m² where it is small.", "At N2 the asymmetry comes out as 0.00, and 14N's coupling and highest NQR line as 0.012 and 0.009 MHz. Only Vzz is given as a value, and it shows only that the gradient is near zero, since in a metal so small a one may be mostly the k-mesh's noise."]}, "run_times": {"this_property": ["r²SCAN single point with electric field gradients (16 atoms, 1,200 k-points): 8 s on 16 vCPUs (AMD EPYC).", "r²SCAN single point with electric field gradients (16 atoms, 450 k-points): 11 s on 4 vCPUs (AMD EPYC).", "r²SCAN single point (16 atoms, 450 k-points): 26 s on 4 vCPUs (AMD EPYC).", "Together these used 4.6 vCPU-minutes."]}}